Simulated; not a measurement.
{"formula": "Cs2CdCl4", "space_group": "I4/mmm", "property": "relaxed structure and formation energy", "method": {"name": "r²SCAN+rVV10", "program": "dft", "known_error": "On compounds with a large volume per atom in our tests, it missed measured formation enthalpies by 0.06 eV per atom and volumes by 1.7% on average. Its competing phases and elements may have used any of our builds. Put on one zero, their energies agreed within 0.13 meV per atom in nine of ten, but about one magnetic run in fifty ended in another state."}, "notes": ["A learned potential took the relaxation's first steps, and DFT finished it. No distortion of lower symmetry was looked for, except any that an order of spins or orbitals brings, so the crystal may be unstable against one.", "The hull is built from a list of measured and predicted phases of these elements, in the same method. Most of those were relaxed by a learned potential and then loosely by DFT, which in a few left the potential's cell as it was.", "A label such as Cl1 counts that element's sites, in the structure's order.", "The formation energy is relative to bcc Cs, hcp Cd and Cl₂ molecules.", "The gap of a halide in r²SCAN+rVV10 is typically 25 to 35% too narrow, by our tests."], "structure": {"cell": {"a": 5.232, "c": 16.853}, "sites": [["Cs", "4e", 0, 0, 0.358], ["Cd", "2a", 0, 0, 0], ["Cl", "4c", 0, 0.5, 0], ["Cl", "4e", 0, 0, 0.1545]], "relaxed_in": "r²SCAN+rVV10", "before_relaxation": {"source": "a measured one from the Crystallography Open Database", "space_group": "I4/mmm", "cell": {"a": 5.26, "c": 16.88}, "sites": [["Cs", "4e", 0, 0, 0.357], ["Cd", "2a", 0, 0, 0], ["Cl", "4c", 0, 0.5, 0], ["Cl", "4e", 0, 0, 0.149]]}}, "values": {"formation_energy_eV_per_atom": -2.007, "energy_above_hull_meV_per_atom": 0, "cohesive_energy_eV_per_atom": 3.17, "band_gap_eV": 3.82, "gap_is_direct": false, "least_direct_gap_eV": 4.26, "density_g_per_cm3": 3.74, "volume_Å3_per_atom": 32.95, "magnetic_order": "none", "dimensions_of_bonding": 3, "is_polar": false, "nearest_neighbours_Å": {"Cd–Cl": 2.6, "Cs–Cl": 3.43}, "neighbours": {"Cs": "9 Cl (1 at 3.43, 4 at 3.55 and 4 at 3.71 Å)", "Cd": "6 Cl (2 at 2.60 and 4 at 2.62 Å) [CdCl₆ octahedron]", "Cl1": "2 Cd at 2.62 Å (180° apart) and 4 Cs at 3.55 Å", "Cl2": "1 Cd at 2.60 Å and 5 Cs (1 at 3.43 and 4 at 3.71 Å)"}, "lowest_mixture_of_other_formulas": [{"formula": "Cs3Cd2Cl7", "space_group": "I4/mmm", "share_of_atoms": 0.857, "formation_energy_eV_per_atom": -1.95, "structure_is_from": "Alexandria"}, {"formula": "CsCl", "space_group": "Pm-3m", "share_of_atoms": 0.143, "formation_energy_eV_per_atom": -2.341, "structure_is_from": "the Materials Project"}], "energy_above_that_mixture_meV_per_atom": -2}, "measured": ["Measured at an unlisted temperature: a = 5.260 Å and c = 16.880 Å (Siegel and Gebert, Acta Crystallographica 17, 790, 1964; COD 2310671). The relaxed volume is 1.2% smaller. In the measured cell, the relaxed fractional coordinates put every atom within 0.10 Å of its measured place.", "The measured enthalpy of formation is −1.963 eV per atom, from measured enthalpies of solution, taken here to be of the form with space group I4/mmm (Qiao et al., Journal of Chemical Thermodynamics, 2022).", "A measured enthalpy of formation is usually for about 298 K, and from the elements in their standard states. It includes zero-point motion and the heat that the compound and its elements take up from 0 K, which a calculated formation energy leaves out.", "Measured: formation enthalpy -1326 kJ/mol (powder, 298.1 K, solution calorimetry).", "Measured on Cs2CdCl4 (Ruddlesden-Popper n=1, I4/mmm): optical gap 4.91 eV (nanostructure, 11 nm, diffuse reflectance UV-vis).", "Measured: volume 33.36 Å³/atom (diffraction)."], "notes_on_the_results": {"notes": ["Through its 6 Cl, Cd shares corners with 4 Cd (Cd–Cl–Cd 180°). That count leaves out Cs.", "Learned potentials relaxed some other structures of this formula and put them higher, and DFT didn't calculate them, so one may still be lower. The nearest are in space groups P2_1/c, Pnma and P2_12_12_1, and are estimated to lie about 35, 35 and 40 meV per atom higher.", "The relaxed crystal is itself among the listed phases, and the Materials Project or the COD lists a sample in its space group.", "No moments survive from a start with parallel spins.", "The band gap is indirect, from the zone-boundary point k = (0.5, 0.5, 0.5) to Γ. The least direct gap lies at Γ. Here k is in the reciprocal axes of the conventional cell."]}, "run_times": {"relaxation_and_ground_state": ["r²SCAN+rVV10 single point, 2 runs (7 atoms): 8 s (36 k-points, spin-polarised) and 9 s (147 k-points) on 4 vCPUs (AMD EPYC).", "r²SCAN+rVV10 relaxation (7 atoms, 36 k-points, 5 steps): 9 s on 4 vCPUs (AMD EPYC).", "r²SCAN+rVV10 single point with band energies, 2 runs (7 atoms, 36 k-points): 7 s (bands at 14 k-points) and 10 s (bands at 50 k-points) on 4 vCPUs (AMD EPYC).", "Together these used 2.9 vCPU-minutes."]}}